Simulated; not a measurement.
{"formula": "WN2", "space_group": "Fd-3m", "property": "point defect", "of": {"defect": "O on N's site"}, "method": {"name": "r²SCAN supercell at one k-point, searched from several starting structures in PBEsol, corrected for its size, and set against HSE06's band edges", "program": "VASP 6.6.1, with our DFT code for the band edges and the permittivity, and pydefect 0.10.1 for the correction"}, "notes": ["Charges from +1 to −1 were calculated, in a supercell of 48 atoms whose images lie 12.0 Å apart. There, at one mean-value k-point, away from Γ, VASP relaxed nine defect structures with PBEsol, and then, with r²SCAN, the best at each charge that the defect held. A relaxation stops, often at its first step in the second functional, once it is predicted to gain under 4 meV more in the first or 8 meV in the second, and that gain is counted. One that runs out of steps may have up to 50 meV left. The size correction (after Kumagai and Oba) uses a static permittivity of 24.", "Only the nearest neighbours are listed, so longer bonds may be left out."], "caution": "Some of these results are doubtful; see the notes after them.", "structure": {"origin_choice": 2, "cell": {"a": 8.504}, "sites": [["W", "8a", 0.125, 0.125, 0.125], ["N", "16c", 0, 0, 0]], "relaxed_in": "r²SCAN", "starting_structure": "a calculated one from the Materials Project"}, "values": {"host_band_gap_eV": 1.38, "stable_charges": [1, 0], "further_charges_may_be_stable": true, "transition_levels": [{"charges": "+1/0", "above_valence_band_eV": 1.37, "below_conduction_band_eV": 0.0, "kind": "shallow donor"}], "formation_energy_with_fermi_level_at_valence_band_top_eV": {"+1": -1.31, "0": 0.06}, "formation_energy_with_fermi_level_in_mid_gap_eV": -0.62, "growth_for_these_energies": {"chemical_potentials_from_elements_at_0_K_eV": {"O": -2.63, "N": 0.0}, "in_equilibrium_with": ["the phases into which the crystal would decompose, in its place", "solid W₂N₃ from the Materials Project", "solid W₁₇O₄₇ from the Materials Project"]}}, "ground_state": {"method": "r²SCAN", "program": "our DFT code", "energy_above_hull_meV_per_atom": 166, "magnetic_order": "none"}, "notes_on_the_results": {"notes": ["Aligned by the mean electrostatic potential, HSE06's valence-band top lies 0.37 eV below r²SCAN's, and its conduction-band bottom 0.14 eV above r²SCAN's, whose gap is 0.87 eV with the supercell's settings. These values leave out spin–orbit coupling, which narrows the ground state's gap by 0.05 eV. Unless it is said below, a deep level stays put while those edges move, so its depth changes by that edge's shift.", "The level (+1/0) is shallow: no deeper state of its electron was found by a search that began in PBEsol, and a hydrogen-like model with a calculated band mass of 0.23 free-electron masses binds it by under 0.01 eV.", "At a charge of +1, it has 2 W at 1.87 Å, where N had 2 W at 1.84 Å, and lies 0.3 Å off the site.", "By these energies the crystal can't form from N₂ at 1000 K and 1 bar (−1.03 eV for N), so, of the growths that its competing phases allow, the one that needs the least of that gas is taken, whether or not it is the best. These energies put the crystal 163 meV per atom above its competing phases of other formulas, so it is taken as level with them, which narrows the chemical potentials' range or fixes them.", "At a charge of −1 the extra electrons spread widely from each of the search's usual starting structures that settled in PBEsol, whose conduction band lies too low. So two distorted starting structures were relaxed again at a k-point where that band lies 0.29 eV higher. None gave a settled structure with those electrons localised in the gap. A DX centre isn't ruled out.", "With the Fermi level at the valence-band top, the formation energy is 2.20 eV at a charge of −1. By these runs that charge is never stable, and in a larger cell the defect may not keep it.", "With the Fermi level less than 1.31 eV above the valence-band top its energy is below zero, so it would form until it had pushed the Fermi level back. No growth is in equilibrium with so unstable a crystal. Its own atoms' chemical potentials are on average 0.16 eV higher than those that are used, and one element's may be many times that, which would shift the formation energies, but not the levels.", "The remaining notes are on the crystal's structure and ground state.", "The crystal's relaxation moved far from the starting structure.", "The crystal's relaxation began in space group I-42d with 6 atoms in the primitive cell, and ended within 0.03 Å of the higher symmetry of space group Fd-3m.", "Another structure of this formula, one from the Materials Project in space group P6_3/mmc, lies 59 meV per atom below the crystal.", "At its size, the gap in r²SCAN is typically 20 to 40% too narrow, by our tests, and can be under half the real one."], "on_the_method": {"known_error": "Twenty donors' levels were 0.15 eV from measured ones on average, but the seven deeper than 0.1 eV were 0.4 off and the worst 1.4; formation energies were 0.5 eV off for Schottky and Frenkel pairs, nearly all in halides, and a like calculation of neutral oxygen vacancies was 0.8 eV off."}}, "run_times": {"this_property": ["Our DFT code, r²SCAN single point (6 atoms, 6×6×6 k-mesh): 8 s on 4 vCPUs (AMD EPYC).", "Our DFT code, HSE06 single point with band energies (6 atoms, 5×5×5 k-mesh, bands at 1 k-point): 33 s on 16 vCPUs (AMD EPYC).", "Our DFT code, HSE06 single point (6 atoms, 5×5×5 k-mesh): 28 s on 16 vCPUs (AMD EPYC).", "Our DFT code, r²SCAN single point with band energies (6 atoms, 5×5×5 k-mesh, bands at 4 k-points): 5 s on 4 vCPUs (AMD EPYC).", "Our DFT code, r²SCAN DFPT Γ-point phonons, permittivity and Born charges with their ground state (6 atoms, 5×5×5 k-mesh, 8×8×8 k-mesh for the density and further k-points of its own for the field's response): 36 s on 16 vCPUs (AMD EPYC).", "pydefect, finite-size charge corrections, 9 runs: 2 to 3 s each on 4 vCPUs, summing to 22 s.", "Its runs, timed or not, include those on the perfect crystal, and any on an element, but not those behind its hull of competing phases."]}}